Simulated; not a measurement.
{"formula": "GdPt", "space_group": "Pnma", "property": "relaxed structure and ground state", "method": {"name": "r²SCAN+D3", "program": "dft", "in_general": "The crystal is relaxed with density functional theory in a plane-wave PAW code, using r²SCAN+D3, with spin. That is r²SCAN, a meta-GGA functional, with the D3(BJ) correction for dispersion forces. DFT starts from a learned potential's guess (PET-MAD or PET-OMat) where that lies near the starting structure, and from the starting structure too where the guess goes far. A few collinear magnetic orders are tried wherever a moment survives, and the relaxation keeps the starting symmetry unless such an order lowers it. All this is at 0 K, for perfectly ordered crystals, without zero-point energy, spin–orbit coupling or a Hubbard U. D3 adds an attraction between pairs of atoms, whose strength goes by their elements and their numbers of neighbours. It is used with Becke–Johnson damping and without its three-body term. D4 has one, but its pair terms differ too, since they depend on charges and have other fitted numbers. In the binding between layers, chains or molecules, that difference outweighed the triples in about half of 38 crystals that we compared. For some elements the pairs' strength can change abruptly with the number of neighbours, which put steps of up to 75 meV per atom in the energies of their measured crystals as we scaled the cells. Such steps turned up with Cr, Mn, Fe, Co, Ni, Ge, Mo, Tc, Ru, Pd, In, Sn, W, Re, Tl and Pb, though seldom with some of them."}, "caution": "Some of these results are doubtful; see the notes after them.", "structure": {"cell": {"a": 7.105, "b": 4.477, "c": 5.581}, "sites": [["Gd", "4c", 0.1824, 0.25, 0.1414], ["Pt", "4c", 0.0441, 0.25, 0.6556]], "relaxed_in": "r²SCAN+D3", "starting_structure": "a measured one from the Crystallography Open Database", "before_relaxation": {"space_group": "Pnma", "cell": {"a": 7.164, "b": 4.458, "c": 5.574}, "sites": [["Gd", "4c", 0.185, 0.25, 0.144], ["Pt", "4c", 0.04, 0.25, 0.653]]}}, "values": {"volume_Å3_per_atom": 22.19, "density_g_per_cm3": 13.18, "formation_energy_eV_per_atom": -1.271, "band_gap_eV": 0.0, "magnetic_order": "ferromagnetic", "net_spin_moment_μB_per_formula_unit": 7.29, "largest_atomic_spin_moment_μB": 7.08}, "measured": ["Measured at an unlisted temperature: a = 7.164 Å, b = 4.458 Å and c = 5.574 Å (Acta Crystallographica 14, 946, 1961; COD 2310168). The relaxed volume is 0.3% smaller. In the measured cell, the relaxed fractional coordinates put every atom within 0.04 Å of its measured place."], "notes_on_the_results": {"notes": ["Relaxed GdPt: space group Pnma, 8 atoms in the primitive cell, 22.19 Å³ per atom, 13.18 g/cm³", "Neighbours: Gd has 7 Pt at 2.88 to 3.06 Å and 8 Gd (4 at 3.70, 2 at 3.75 and 2 at 3.77 Å). Pt has 7 Gd at 2.88 to 3.06 Å and 2 Pt at 2.90 Å.", "Formation energy: −1.271 eV per atom, from ferromagnetic hcp Gd (space group P6_3/mmc) and fcc Pt (space group Fm-3m).", "Magnetism: undecided, since the lowest states are too close to rank with confidence. One has opposed spins and no net moment, and the results here are for another, which is ferromagnetic, with a net moment of 7.29 μB per formula unit (μ₀M = 1.913 T). The moments within atomic spheres, whose radii are about 0.4 of each atom's shortest bond and so grow with it, are Gd 7.08, Pt −0.05 μB.", "This is the lowest state found from 13 collinear starts. On the structure relaxed from parallel spins, rougher runs with fewer k-points give the states these energies in meV per Gd, by the share of Gd–Gd pairs that are opposed: parallel, 0; all at 3.70 Å, all at 3.75 Å and none at 3.77 Å, +3.5; all at 3.70 Å, none at 3.75 Å and all at 3.77 Å, +4.0; half at 3.70 Å, half at 3.75 Å and half at 3.77 Å, +4.4. With each relaxed and with the full k-points, the best other state lies 3.0 meV per Gd higher. The list leaves out further states, from +4.6 up.", "Band gap (r²SCAN+D3): none, so it is a metal. The density of states at the Fermi level, averaged over about 0.1 eV, is 0.53 per eV per atom. Its spin polarisation is 8%, in favour of the majority spin."]}, "run_times": {"this_calculation": ["r²SCAN+D3 single point, 7 runs (8 atoms, spin-polarised): from 10 s (48 k-points) to 39 s (180 k-points, light settings) on 4 vCPUs, summing to 2.5 min.", "r²SCAN+D3 single point, 11 runs (spin-polarised): from 10 s (8 atoms, 480 k-points) to 54 s (16 atoms, 96 k-points, light settings) on 16 vCPUs, summing to 5.0 min.", "r²SCAN+D3 relaxation, 3 runs (8 atoms, spin-polarised): from 12 s (200 k-points, 5 steps) to 35 s (480 k-points, 4 steps) on 16 vCPUs, summing to 70 s.", "r²SCAN+D3 single point with band energies (8 atoms, 480 k-points, bands at 230 k-points, spin-polarised): 16 s on 16 vCPUs (AMD EPYC).", "s-dftd3, D3 dispersion energies at several volumes (8 atoms): 1 s on 4 vCPUs (AMD EPYC).", "Together these used 1.9 vCPU-hours."]}}